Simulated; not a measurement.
{"formula": "C6H10N4O4", "space_group": "P-1", "property": "electric field gradients and quadrupole couplings", "method": {"name": "r²SCAN+rVV10", "program": "dft", "known_error": "In our tests on 74 crystals, 83 quadrupole couplings of various elements lay typically 10% from the measured ones, and within 25% four times in five, though small ones can be far off."}, "notes": ["The gradients are for atoms at rest. Vzz is the tensor's principal value of largest size. A coupling is the size of eQVzz/h, for the isotope's tabulated quadrupole moment Q (Stone, IAEA, INDC(NDS)-0833, 2021). A site's number counts its element's sites in the structure's order.", "Our tests had no ²H, and no ¹⁴N in a molecule. Where water or a CH₃, NH₃ or NH₄ group turns, a measured coupling is an average, and can be far smaller.", "The remaining notes are on the crystal's structure and ground state.", "In a crystal of molecules, the gap in r²SCAN+rVV10 was typically 35 to 45% narrower than by G₀W₀ in our tests."], "caution": "Some of these results are doubtful; see the notes after them.", "values": {"sites": {"C1": {"Vzz_1e21_V_per_m2": 2.38, "asymmetry": 0.82}, "C2": {"Vzz_1e21_V_per_m2": 2.58, "asymmetry": 0.53}, "C3": {"Vzz_1e21_V_per_m2": 2.61, "asymmetry": 0.52}, "C4": {"Vzz_1e21_V_per_m2": 3.38, "asymmetry": 0.06}, "C5": {"Vzz_1e21_V_per_m2": 3.44, "asymmetry": 0.2}, "C6": {"Vzz_1e21_V_per_m2": 3.49, "asymmetry": 0.59}, "H1": {"Vzz_1e21_V_per_m2": 1.75, "asymmetry": 0.27, "isotope": "2H", "quadrupole_coupling_size_MHz": 0.121, "highest_NQR_line_MHz": 0.099}, "H2": {"Vzz_1e21_V_per_m2": 2.73, "asymmetry": 0.07, "isotope": "2H", "quadrupole_coupling_size_MHz": 0.189, "highest_NQR_line_MHz": 0.145}, "H3": {"Vzz_1e21_V_per_m2": 2.71, "asymmetry": 0.08, "isotope": "2H", "quadrupole_coupling_size_MHz": 0.187, "highest_NQR_line_MHz": 0.144}, "H4": {"Vzz_1e21_V_per_m2": 2.78, "asymmetry": 0.09, "isotope": "2H", "quadrupole_coupling_size_MHz": 0.192, "highest_NQR_line_MHz": 0.148}, "H5": {"Vzz_1e21_V_per_m2": 2.75, "asymmetry": 0.08, "isotope": "2H", "quadrupole_coupling_size_MHz": 0.19, "highest_NQR_line_MHz": 0.146}, "H6": {"Vzz_1e21_V_per_m2": 2.7, "asymmetry": 0.2, "isotope": "2H", "quadrupole_coupling_size_MHz": 0.187, "highest_NQR_line_MHz": 0.149}, "H7": {"Vzz_1e21_V_per_m2": 2.66, "asymmetry": 0.21, "isotope": "2H", "quadrupole_coupling_size_MHz": 0.184, "highest_NQR_line_MHz": 0.148}, "H8": {"Vzz_1e21_V_per_m2": 2.73, "asymmetry": 0.09, "isotope": "2H", "quadrupole_coupling_size_MHz": 0.189, "highest_NQR_line_MHz": 0.146}, "H9": {"Vzz_1e21_V_per_m2": 2.74, "asymmetry": 0.08, "isotope": "2H", "quadrupole_coupling_size_MHz": 0.189, "highest_NQR_line_MHz": 0.146}, "H10": {"Vzz_1e21_V_per_m2": 2.52, "asymmetry": 0.09, "isotope": "2H", "quadrupole_coupling_size_MHz": 0.174, "highest_NQR_line_MHz": 0.135}, "O1": {"Vzz_1e21_V_per_m2": -14.1, "asymmetry": 0.31, "isotope": "17O", "quadrupole_coupling_size_MHz": 8.75, "highest_NQR_line_MHz": 2.58}, "O2": {"Vzz_1e21_V_per_m2": -12.5, "asymmetry": 0.59, "isotope": "17O", "quadrupole_coupling_size_MHz": 7.72, "highest_NQR_line_MHz": 2.19}, "O3": {"Vzz_1e21_V_per_m2": -13.5, "asymmetry": 0.55, "isotope": "17O", "quadrupole_coupling_size_MHz": 8.34, "highest_NQR_line_MHz": 2.37}, "O4": {"Vzz_1e21_V_per_m2": -13.4, "asymmetry": 0.56, "isotope": "17O", "quadrupole_coupling_size_MHz": 8.29, "highest_NQR_line_MHz": 2.36}, "N1": {"Vzz_1e21_V_per_m2": -5.87, "asymmetry": 0.79, "Vzz_axis": "at 89° to the line to its nearest atom, an H", "isotope": "14N", "quadrupole_coupling_size_MHz": 2.9, "highest_NQR_line_MHz": 2.75}, "N2": {"Vzz_1e21_V_per_m2": -6.82, "asymmetry": 0.49, "Vzz_axis": "at 88° to the line to its nearest atom, an H", "isotope": "14N", "quadrupole_coupling_size_MHz": 3.37, "highest_NQR_line_MHz": 2.94}, "N3": {"Vzz_1e21_V_per_m2": -6.75, "asymmetry": 0.5, "Vzz_axis": "at 90° to the line to its nearest atom, an H", "isotope": "14N", "quadrupole_coupling_size_MHz": 3.34, "highest_NQR_line_MHz": 2.92}, "N4": {"Vzz_1e21_V_per_m2": -7.07, "asymmetry": 0.1, "Vzz_axis": "at 87° to its shortest bond (to C)", "isotope": "14N", "quadrupole_coupling_size_MHz": 3.49, "highest_NQR_line_MHz": 2.71}}}, "structure": {"cell": {"a": 6.312, "b": 7.352, "c": 10.438, "alpha": 74.04, "beta": 87.91, "gamma": 67.26}, "sites": [["C", "2i", 0.0397, 0.2876, 0.0974], ["C", "2i", 0.1753, 0.1319, 0.9159], ["C", "2i", 0.232, 0.6849, 0.0739], ["C", "2i", 0.2768, 0.294, 0.4916], ["C", "2i", 0.3497, 0.7755, 0.6138], ["C", "2i", 0.3685, 0.7972, 0.3785], ["H", "2i", 0.086, 0.8199, 0.2239], ["H", "2i", 0.1702, 0.8791, 0.5868], ["H", "2i", 0.1963, 0.4519, 0.4277], ["H", "2i", 0.2095, 0.2835, 0.5897], ["H", "2i", 0.2344, 0.1946, 0.4458], ["H", "2i", 0.3166, 0.5583, 0.9182], ["H", "2i", 0.3789, 0.1136, 0.0716], ["H", "2i", 0.3588, 0.6223, 0.6679], ["H", "2i", 0.4284, 0.8296, 0.6787], ["H", "2i", 0.4808, 0.7842, 0.2959], ["O", "2i", 0.0791, 0.3303, 0.196], ["O", "2i", 0.1592, 0.8359, 0.3622], ["O", "2i", 0.3339, 0.0308, 0.8605], ["O", "2i", 0.4308, 0.6253, 0.1205], ["N", "2i", 0.0489, 0.7955, 0.1327], ["N", "2i", 0.1799, 0.6498, 0.9592], ["N", "2i", 0.211, 0.1751, 0.0309], ["N", "2i", 0.4748, 0.7684, 0.4942]], "relaxed_in": "r²SCAN+rVV10", "starting_structure": "a measured one from the Crystallography Open Database"}, "ground_state": {"method": "r²SCAN+rVV10", "program": "dft", "energy_above_hull_meV_per_atom": 109, "magnetic_order": "none"}, "notes_on_the_results": {"notes": ["By Löwdin's projections, N2's p orbital along the axis of Vzz holds 1.58 electrons, and the two across it 1.25 each on average; N3's p orbital along the axis of Vzz holds 1.58 electrons, and the two across it 1.25 each on average; N4's p orbital along the axis of Vzz holds 1.53 electrons, and the two across it 1.18 each on average. These counts move charge from anions to cations, so they compare only between sites with like neighbours, and to about 0.03 electron. In our tests such counts followed large changes of a gradient, but not always those of about 10%.", "Where the asymmetry is near 1, Vzz's sign and axis say little.", "The remaining notes are on the crystal's structure and ground state.", "Its volume ends 6% smaller than in the measured structure from which it began. The calculation leaves out thermal and zero-point expansion.", "Learned potentials relaxed some other structures of this formula and put them higher, and DFT didn't calculate them, so one may still be lower."]}, "run_times": {"this_property": ["r²SCAN+rVV10 single point with electric field gradients (48 atoms, 100 k-points): 27 s on 16 vCPUs (Intel Xeon).", "r²SCAN+rVV10 single point (48 atoms, 100 k-points): 19 s on 16 vCPUs (AMD EPYC).", "Together these used 12 vCPU-minutes."]}}